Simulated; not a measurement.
{"formula": "Ga2O3", "space_group": "C2/m", "property": "relaxed structure and ground state", "method": {"name": "optB86b-vdW", "program": "VASP 6.6.1", "in_general": "The crystal is relaxed with density functional theory in VASP, a plane-wave PAW code, using optB86b-vdW, a nonlocal van der Waals functional, with spin. DFT starts from a learned potential's guess (PET-MAD or PET-OMat) where that lies near the starting structure, and from the starting structure too where the guess goes far. A few collinear magnetic orders are tried wherever a moment survives, and the relaxation keeps the starting symmetry unless such an order lowers it. All this is at 0 K, for perfectly ordered crystals, without zero-point energy, spin–orbit coupling or a Hubbard U. VASP gives the energies, forces and stresses, and our own optimiser moves the atoms and the cell, with the stress corrected for the finite cutoff."}, "values": {"volume_Å3_per_atom": 10.75, "density_g_per_cm3": 5.79, "formation_energy_eV_per_atom": -1.985, "band_gap_eV": 2.16, "least_direct_gap_eV": 2.18, "magnetic_order": "none"}, "structure": {"cell": {"a": 12.342, "b": 3.067, "c": 5.849, "beta": 103.77}, "sites": [["Ga", "4i", 0.0908, 0, 0.2953], ["Ga", "4i", 0.3412, 0, 0.1861], ["O", "4i", 0.1659, 0, 0.6094], ["O", "4i", 0.1731, 0, 0.0623], ["O", "4i", 0.4962, 0, 0.7554]], "relaxed_in": "optB86b-vdW", "starting_structure": "a measured one from the Crystallography Open Database", "before_relaxation": {"space_group": "C2/m", "cell": {"a": 12.214, "b": 3.037, "c": 5.798, "beta": 103.83}, "sites": [["Ga", "4i", 0.0905, 0, 0.2946], ["Ga", "4i", 0.3413, 0, 0.186], ["O", "4i", 0.1645, 0, 0.6098], ["O", "4i", 0.1733, 0, 0.0632], ["O", "4i", 0.4959, 0, 0.7566]]}}, "measured": ["Measured at 273 K: a = 12.214 Å, b = 3.037 Å, c = 5.798 Å and β = 103.83° (Åhman et al., Acta Crystallographica C, 1996; COD 2004987). The relaxed volume is 3.0% larger. In the measured cell, the relaxed fractional coordinates put every atom within 0.02 Å of its measured place."], "notes_on_the_results": {"notes": ["Relaxed Ga₂O₃: space group C2/m, 10 atoms in the primitive cell, 10.75 Å³ per atom, 5.79 g/cm³", "Neighbours: Ga1 has 4 O (3 at 1.85 and 1 at 1.88 Å) [GaO₄ tetrahedron, angles 106 to 119°]. Ga2 has 6 O at 1.95 to 2.09 Å [GaO₆ octahedron, angles 81 to 103°]. O1 has 3 Ga (1 at 1.85 and 2 at 1.96 Å). O2 has 4 Ga (1 at 1.88, 1 at 2.03 and 2 at 2.09 Å). O3 has 3 Ga (2 at 1.85 and 1 at 1.95 Å). The shortest Ga–Ga distance is 3.07 Å.", "Formation energy: −1.985 eV per atom, from α-Ga (space group Cmce) and O₂ molecules.", "Magnetism: no moments survive from a start with parallel spins.", "Band gap (optB86b-vdW): 2.16 eV, indirect, from a point near k = (1, 0.1, −0.5) to Γ. The least direct gap is 2.18 eV, at Γ. Here k is in the reciprocal axes of the conventional cell."]}, "run_times": {"this_calculation": ["VASP, optB86b-vdW single point, 2 runs (10 atoms): 43 s (60 k-points, spin-polarised, light settings) and 63 s (200 k-points) on 16 vCPUs (AMD EPYC).", "The learned potential PET-OMat, finite-difference Hessian to precondition DFT's relaxation (10 atoms): 15 s on 4 vCPUs (AMD EPYC).", "VASP, optB86b-vdW relaxation (10 atoms, 60 k-points, 3 steps): 88 s on 16 vCPUs (AMD EPYC).", "VASP, optB86b-vdW single point with band energies (10 atoms, 96 k-points, bands at 228 k-points): 93 s on 16 vCPUs (AMD EPYC).", "Together these used 78 vCPU-minutes."]}}